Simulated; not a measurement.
{"formula": "Na2Pb3PuSe6", "space_group": "C2/m", "property": "electric field gradients and quadrupole couplings", "method": {"name": "r²SCAN+rVV10", "program": "dft", "known_error": "In our tests on 74 crystals, none a known magnet or with a U, 83 quadrupole couplings lay typically 10% from the measured ones, but small ones can be far off, and in four salts with nearly degenerate d orbitals Fe's Mössbauer splittings were mostly 1.6 to 3 times too large."}, "notes": ["The gradients are for atoms at rest. Vzz is the tensor's principal value of largest size. A coupling is the size of eQVzz/h, for the isotope's tabulated quadrupole moment Q (Stone, IAEA, INDC(NDS)-0833, 2021). A site's number counts its element's sites in the structure's order.", "Spin–orbit coupling is left out, which can move the gradients at and beside Pb and Pu. In our tests it moved some heavy elements' by next to nothing, and Bi's in Bi₂Se₃ by over half.", "We haven't compared a gradient at Pb1 and Pb2 with measurement, so the known error doesn't cover it.", "The gradients are those of the magnetic state, whose order, uneven filling of the orbitals or slight distortion can give a site a gradient or an asymmetry that the structure's symmetry forbids. Where it makes a site's atoms differ, the largest is given. An NQR line leaves out the hyperfine field of that order, which would split it.", "The remaining notes are on the crystal's structure and ground state.", "A partly filled 5f shell has several states in r²SCAN, and a calculation can end in one that is up to 0.1 eV per atom above the lowest, with another gap and another ranking of the magnetic orders.", "r²SCAN puts the filled 5f levels of plutonium too high and the empty ones too low, so the real gap may be much wider than r²SCAN's. The ground state leaves out spin–orbit coupling, which may narrow or close its gap.", "r²SCAN+rVV10 can choose the wrong magnetic order, or give one to a crystal that really has none."], "caution": "Some of these results are doubtful; see the notes after them.", "values": {"sites": {"Na": {"Vzz_1e21_V_per_m2": -0.191, "asymmetry": 0.62, "Vzz_axis": "at 17° to its shortest bond (to Se)", "isotope": "23Na", "quadrupole_coupling_size_MHz": 0.479, "highest_NQR_line_MHz": 0.255}, "Pb1": {"Vzz_1e21_V_per_m2": 17.9, "asymmetry": 0.07}, "Pb2": {"Vzz_1e21_V_per_m2": -5.1, "asymmetry": 0.54}, "Pu": {"Vzz_1e21_V_per_m2": null}, "Se1": {"Vzz_1e21_V_per_m2": 4.1, "asymmetry": 0.88}, "Se2": {"Vzz_1e21_V_per_m2": -4.96, "asymmetry": 0.66}}}, "structure": {"cell": {"a": 7.385, "b": 12.647, "c": 7.392, "beta": 108.83}, "sites": [["Na", "4g", 0, 0.167, 0], ["Pb", "2c", 0, 0, 0.5], ["Pb", "4h", 0, 0.3343, 0.5], ["Pu", "2b", 0, 0.5, 0], ["Se", "4i", 0.2637, 0, 0.2442], ["Se", "8j", 0.2366, 0.3429, 0.231]], "relaxed_in": "r²SCAN+rVV10", "starting_structure": "a calculated one from the Alexandria database"}, "ground_state": {"method": "r²SCAN+rVV10", "program": "dft", "energy_above_hull_meV_per_atom": 8, "magnetic_order": "antiferromagnetic"}, "notes_on_the_results": {"notes": ["In 10²¹ V/m², Vzz comes out as −11.4 (asymmetry 0.36) at Pu. That isn't given as a value, since the f shell may be partly filled, and this calculation can't be relied on for which of its orbitals are filled.", "Where the asymmetry is near 1, Vzz's sign and axis say little.", "The remaining notes are on the crystal's structure and ground state.", "The ground state's moments on plutonium are the spins alone, without the orbital moments that spin–orbit coupling brings. The real moments on plutonium, and their order, may be quite different, or they may vanish."]}, "run_times": {"this_property": ["r²SCAN+rVV10 single point with electric field gradients (24 atoms, 75 k-points, spin-polarised): 2.2 min on 16 vCPUs (Intel Xeon)."]}}